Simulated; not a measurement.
{"formula": "Pd4Au3Ga", "space_group": "I4/mmm", "property": "electric field gradients and quadrupole couplings", "method": {"name": "r²SCAN", "program": "our DFT code", "known_error": "These runs use's own PAW data, which differ from the ground state's."}, "notes": ["The gradients are for atoms at rest. Vzz is the tensor's principal value of largest size. A coupling is the size of eQVzz/h, for the isotope's tabulated quadrupole moment Q (Stone, IAEA, INDC(NDS)-0833, 2021). A site's number counts its element's sites in the structure's order.", "Spin–orbit coupling is left out, which can move the gradients at and beside Au. In our tests it moved some heavy elements' by next to nothing, and Bi's in Bi₂Se₃ by over half."], "caution": "Some of these results are doubtful; see the notes after them.", "values": {"sites": {"Pd": {"Vzz_1e21_V_per_m2": -3.89, "asymmetry": 0.14, "isotope": "105Pd", "quadrupole_coupling_size_MHz": 62.1, "highest_NQR_line_MHz": 18.5}, "Au1": {"Vzz_1e21_V_per_m2": -7.97, "asymmetry": 0.0, "Vzz_axis": "along c", "isotope": "197Au", "quadrupole_coupling_size_MHz": 105, "highest_NQR_line_MHz": 52.7}, "Au2": {"Vzz_1e21_V_per_m2": 1.71, "asymmetry": 0.0, "Vzz_axis": "along c", "isotope": "197Au", "quadrupole_coupling_size_MHz": 22.7, "highest_NQR_line_MHz": 11.3}, "Ga": {"Vzz_1e21_V_per_m2": -2.08, "asymmetry": 0.0, "isotope": "69Ga", "quadrupole_coupling_size_MHz": 8.58, "highest_NQR_line_MHz": 4.29}}}, "structure": {"cell": {"a": 4.171, "c": 14.504}, "sites": [["Pd", "8g", 0, 0.5, 0.1184], ["Au", "2a", 0, 0, 0], ["Au", "4e", 0, 0, 0.2492], ["Ga", "2b", 0, 0, 0.5]], "relaxed_in": "r²SCAN", "starting_structure": "a calculated one from the Alexandria database"}, "ground_state": {"method": "r²SCAN", "program": "our DFT code", "energy_above_hull_meV_per_atom": 15, "magnetic_order": "none"}, "notes_on_the_results": {"notes": ["By Löwdin's projections in our DFT code, Au1's d orbitals hold 9.66 electrons, and dxy + dx²−y² − (dxz + dyz)/2 − dz² is −0.04, with z along the axis of Vzz; Au2's d orbitals hold 9.75 electrons, and dxy + dx²−y² − (dxz + dyz)/2 − dz² is +0.01, with z along the axis of Vzz. These counts move charge from anions to cations, so they compare only between sites with like neighbours, and to about 0.03 electron. A positive imbalance makes Vzz more positive, but uneven p orbitals, which aren't counted, often outweigh it.", "The gradient at Pd is what is left of large parts that cancel. In our repeats of gradients over 0.3 × 10²¹ V/m² that passed our other checks, our DFT code's and VASP's sizes differed by over a quarter at 3 of 36 sites of Pd.", "The gradient at Au1 and Au2 is less sure than the known error says. Those of linear gold(I) were 11 to 38% too small, and those of square-planar gold(III) up to 1.9 mm/s off, most of all where the measured one is near zero.", "At Pd and Ga, a coarser mesh of k-points may change the gradient by up to a quarter, or by 0.04 × 10²¹ V/m² where it is small."]}, "run_times": {"this_property": ["Our DFT code, r²SCAN single point with electric field gradients (8 atoms, 3,087 k-points): 30 s on 4 vCPUs (Intel Xeon).", "Our DFT code, r²SCAN single point with electric field gradients on a coarser k-mesh as a check (8 atoms, 1,728 k-points): 76 s on 4 vCPUs (Intel Xeon).", "Our DFT code, r²SCAN single point (8 atoms, 800 k-points): 12 s on 4 vCPUs (AMD EPYC).", "Together these used 7.9 vCPU-minutes."]}}